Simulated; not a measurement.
{"formula": "Sr4Th3ZrN8", "space_group": "R-3m", "property": "refractive index and optical absorption", "method": {"name": "r²SCAN by independent particles, moved to HSE06's gap, without excitons, local fields, phonons or spin–orbit coupling", "program": "dft", "known_error": "In our tests on 54 crystals with direct gaps over 1.2 eV, it missed the refractive index measured below the gap by 3% on average, while Abbe numbers were about a quarter too high, and absorption near the edge was often only half the measured."}, "notes": ["The onsets share the error of HSE06's gap. In our tests on 150 semiconductors to which it gave 1 to 4 eV, HSE06 missed the measured gap by 0.3 eV on average, and was up to about 1 eV too narrow in ionic ones.", "The remaining notes are on the crystal's structure and ground state.", "With spin–orbit coupling a gap in r²SCAN is usually too narrow, so it needn't be nearer the real one than the gap without."], "structure": {"cell": {"a": 7.282, "c": 18.12}, "sites": [["Sr", "3a", 0, 0, 0], ["Sr", "9e", 0.5, 0, 0], ["Th", "9d", 0.5, 0, 0.5], ["Zr", "3b", 0, 0, 0.5], ["N", "6c", 0, 0, 0.2371], ["N", "18h", 0.1591, 0.8409, 0.5688]], "relaxed_in": "r²SCAN", "starting_structure": "a calculated one from the Alexandria database"}, "values": {"refractive_index_at_long_wavelengths": 2.64, "electronic_permittivity": 6.99, "refractive_index_at_589_nm": 2.93, "refractive_index_at_589_nm_by_polarisation": {"across c": 2.94, "along c": 2.92}, "birefringence_at_long_wavelengths": 0.19, "birefringence_at_589_nm": 0.022, "abbe_number": null, "onset_of_direct_absorption_at_1_per_μm_eV": 1.51, "onset_above_band_gap_eV": 0.06, "onset_of_direct_absorption_at_10_per_μm_eV": 2.23, "direct_absorption_at_589_nm_per_μm": 8.4, "efficiency_of_an_ideal_solar_cell_0.5_μm_thick_by_direct_absorption_percent": 30.6}, "ground_state": {"method": "r²SCAN", "program": "dft", "energy_above_hull_meV_per_atom": 38, "magnetic_order": "none"}, "notes_on_the_results": {"notes": ["Every transition is moved up by 0.62 eV, which makes the least direct gap 1.44 eV, as in HSE06. That is also its band gap. The calculated cell is nearly 4 copies of a smaller one, whose bands it folds together, so the least direct gap here may be an indirect gap of that smaller cell.", "The transition across r²SCAN's least direct gap, at Γ in this cell's folded zone, is weak: its Kane energy 2|p|²/m is 0.15 eV, as a mean over polarisations (0.23 across c and 0.00 along c). Several states lie at each end, and the Kane energy is summed over those at one end. The first transition at that point whose mean Kane energy is 1 eV or more lies 0.07 eV higher.", "Some polarisation reaches 1 per μm at 1.49 eV, and at 1.92 eV all of them do, a spread of 0.43 eV. By axis, it is first reached at 1.49 eV across c and 1.92 eV along c.", "Up to 8 eV, the mean ε₂, smoothed by 0.1 eV, has a peak of 6.2 at 6.0 eV.", "Light of 589 nm lies above the direct gap, so the index there is the real part of a complex one, which we haven't tested and which can change fast with the wavelength. The mean index doesn't rise from 656 nm to 486, where it is 2.93 and 2.83, so it has no Abbe number.", "Sunlight (AM1.5G) offers 31.1 mA/cm² above the band gap of 1.44 eV, of which a film 500 nm thick on a mirror, with no reflection at its front, absorbs 29.0. With only the radiative loss of a perfect absorber with that gap, a film's efficiency would be 30.6%.", "Spin–orbit coupling, which is left out, narrows the band gap by 0.33 eV, and may move the onsets by as much. The absorption at 589 nm could then be much stronger. A solar cell's efficiency could be far from this one.", "The remaining notes are on the crystal's structure and ground state.", "At its size, the gap in r²SCAN is typically 20 to 40% too narrow, by our tests, and can be under half the real one."]}, "run_times": {"this_property": ["HSE06 single point (16 atoms, 4×4×4 k-mesh): 22 s on 16 vCPUs (Intel Xeon).", "r²SCAN single point with independent-particle optics (16 atoms, 5×5×5 k-mesh, 181 bands, k·p interpolation between the k-points): 2.0 min on 4 vCPUs (Intel Xeon).", "r²SCAN single point with independent-particle optics (16 atoms, 5×5×5 k-mesh, 1 k-point for the optics, 83 empty bands): 22 s on 4 vCPUs (Intel Xeon).", "Together these used 16 vCPU-minutes."]}}